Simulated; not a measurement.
{"formula": "K2BaRhO4", "space_group": "I-4m2", "property": "relaxed structure and formation energy", "method": {"name": "r²SCAN", "program": "dft", "known_error": "On oxides and halides in our tests, it missed measured formation enthalpies by 0.07 eV per atom and volumes by 1% on average. Its competing phases and elements may have used any of our builds. Put on one zero, their energies agreed within 0.13 meV per atom in nine of ten, but about one magnetic run in fifty ended in another state."}, "notes": ["A learned potential took the relaxation's first steps, and DFT finished it. No distortion of lower symmetry was looked for, except any that an order of spins or orbitals brings, so the crystal may be unstable against one.", "The hull is built from a list of measured and predicted phases of these elements, in the same method. Most of those were relaxed by a learned potential and then loosely by DFT, which in a few left the potential's cell as it was.", "In our tests the cohesive energies of 22 transition metals missed by 0.4 eV per atom on average, and a compound carries its elements' errors in proportion.", "A label such as K1 counts that element's sites, in the structure's order.", "The formation energy is relative to bcc K, bcc Ba, fcc Rh and O₂ molecules.", "Our list of phases has no other structure of this formula, so none was compared.", "Its gap is called direct or indirect in the zone of the magnetic cell, which is twice as large as the crystal's primitive cell and folds its bands.", "The calculation leaves out spin–orbit coupling, which is strong on Rh, and can change or remove the moments, and with them the order and any gap.", "r²SCAN can choose the wrong magnetic order, or give one to a crystal that really has none."], "caution": "Some of these results are doubtful; see the notes after them.", "values": {"formation_energy_eV_per_atom": -1.691, "energy_above_hull_meV_per_atom": 7, "cohesive_energy_eV_per_atom": 4.26, "band_gap_eV": 1.17, "gap_is_direct": false, "least_direct_gap_eV": 1.26, "density_g_per_cm3": 4.57, "volume_Å3_per_atom": 17.37, "magnetic_order": "antiferromagnetic", "kind_of_order_is_decided_in_this_method": true, "net_moment_μB_per_formula_unit": 0.0, "dimensions_of_bonding": 3, "is_polar": false, "nearest_neighbours_Å": {"Rh–O": 1.9, "K–O": 2.56, "Ba–O": 2.85}, "neighbours": {"K1": "8 O at 2.85 Å [distorted KO₈ cube]", "K2": "4 O at 2.56 Å [KO₄ square]", "Ba": "8 O at 2.85 Å [distorted BaO₈ cube]", "Rh": "4 O at 1.90 Å [RhO₄ square]", "O": "1 Rh at 1.90 Å, 3 K (1 at 2.56 and 2 at 2.85 Å) and 2 Ba at 2.85 Å"}, "shortest_distances_of_other_pairs_Å": {"K–Ba": 3.49, "K–Rh": 3.49, "K–K": 3.61, "Ba–Rh": 3.61}, "lowest_mixture_of_other_formulas": [{"formula": "KBa3RhO6", "space_group": "R-3c", "share_of_atoms": 0.458, "formation_energy_eV_per_atom": -2.153, "structure_is_by_analogy": true}, {"formula": "K4RhO4", "space_group": "C2/m", "share_of_atoms": 0.375, "formation_energy_eV_per_atom": -1.33, "structure_is_by_analogy": true}, {"formula": "KRhO2", "space_group": "R-3m", "share_of_atoms": 0.167, "formation_energy_eV_per_atom": -1.278, "structure_is_by_analogy": true}], "energy_above_that_mixture_meV_per_atom": 7}, "structure": {"cell": {"a": 6.308, "c": 6.986}, "sites": [["K", "2a", 0, 0, 0], ["K", "2c", 0, 0.5, 0.25], ["Ba", "2b", 0, 0, 0.5], ["Rh", "2d", 0, 0.5, 0.75], ["O", "8h", 0.2871, 0.7871, 0.25]], "relaxed_in": "r²SCAN", "before_relaxation": {"source": "a calculated one from the Alexandria database", "space_group": "I-4m2", "cell": {"a": 6.395, "c": 7.139}, "sites": [["K", "2a", 0, 0, 0], ["K", "2c", 0, 0.5, 0.25], ["Ba", "2b", 0, 0, 0.5], ["Rh", "2d", 0, 0.5, 0.75], ["O", "8h", 0.2865, 0.7865, 0.25]]}}, "notes_on_the_results": {"notes": ["Through its 8 O, Ba shares edges with 4 Rh, and corners with 8 Ba. Through its 4 O, Rh shares edges with 4 Ba. That count leaves out K.", "Without a U, the gap in r²SCAN of a compound with moments on an open d shell can be several times too narrow."]}, "run_times": {"relaxation_and_ground_state": ["The learned potential PET-MAD, first guess at the structure, which DFT may not use (8 atoms): 11 s on 4 vCPUs (Intel Xeon).", "r²SCAN single point, 12 runs: from 7 s (8 atoms, 75 k-points, light settings) to 42 s (32 atoms, 16 k-points, spin-polarised, light settings) on 4 vCPUs (Intel Xeon), summing to 5.0 min.", "r²SCAN relaxation (8 atoms, 5×5×5 k-mesh, spin-polarised, 6 steps): 31 s on 4 vCPUs (Intel Xeon).", "r²SCAN single point with band energies, 3 runs (16 atoms, 144 k-points, spin-polarised): from 18 s (bands at 9 k-points) to 25 s (bands at 21 k-points) on 16 vCPUs (Intel Xeon), summing to 68 s.", "Together these used 41 vCPU-minutes."]}}